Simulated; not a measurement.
{"formula": "Pb4ZrTi3O12", "space_group": "I4mm", "property": "infrared spectrum", "method": {"name": "r²SCAN, from the harmonic vibrations at Γ and the Born charges", "program": "dft", "known_error": "In our tests of r²SCAN on 200 measured infrared and Raman lines of 41 crystals, half of the frequencies were within 1.6% and nine in ten within 7%, soft ones worst, but no intensity was compared with a measurement."}, "notes": ["By symmetry, the optical modes are 7B1 + 4B2, seen in Raman spectra alone; 11A1 + 16E, seen in both Raman and infrared spectra; and 3A2, seen in neither.", "Only a few kinds of bond are examined in naming a mode's motion, so it may also stretch others.", "The lines are at their harmonic, transverse frequencies. Stability away from Γ wasn't calculated. Intensities are areas, averaged over directions and for a mole of the formula as it's written. A relative one has the largest as 100, and is null where symmetry forbids the line. Brackets give the direction of the field that is absorbed. Only the main shares of the kinetic energy are given.", "r²SCAN can greatly overstate the polar distortion of a salt of Pb or Bi, and the frequencies and the static permittivity may then be well off.", "The values leave out spin–orbit coupling.", "The remaining notes are on the crystal's structure and ground state.", "The gap in r²SCAN is typically 20 to 30% too narrow, by our tests."], "structure": {"cell": {"a": 7.869, "c": 8.669}, "sites": [["Pb", "8c", 0.241, 0.241, 0], ["Zr", "2a", 0, 0, 0.2853], ["Ti", "2a", 0, 0, 0.7703], ["Ti", "4b", 0, 0.5, 0.2744], ["O", "2a", 0, 0, 0.0594], ["O", "2a", 0, 0, 0.5675], ["O", "4b", 0, 0.5, 0.0734], ["O", "8d", 0.2482, 0, 0.8185], ["O", "8d", 0.2601, 0, 0.3261]], "relaxed_in": "r²SCAN", "starting_structure": "an ordered model of a disordered alloy, made by putting other elements into a structure from the Materials Project or the Crystallography Open Database and relaxing it with the learned potential PET-OMat"}, "values": {"infrared_active_lines": 27, "strongest_line_cm-1": 207, "its_intensity_km_per_mol": 9403, "total_intensity_km_per_mol": 29438, "highest_polar_longitudinal_frequency_cm-1": 835, "lines": [{"frequency_cm-1": 49, "symmetry": "A2", "relative_intensity": null, "raman_active": false, "kinetic_energy": "Pb 100%"}, {"frequency_cm-1": 58, "symmetry": "B2", "relative_intensity": null, "raman_active": true, "kinetic_energy": "Pb 100%"}, {"frequency_cm-1": 59, "symmetry": "E (⊥ c)", "relative_intensity": 0, "raman_active": true, "kinetic_energy": "Pb 92%"}, {"frequency_cm-1": 60, "symmetry": "A1 (∥ c)", "relative_intensity": 0, "raman_active": true, "kinetic_energy": "Pb 83%"}, {"frequency_cm-1": 62, "symmetry": "B1", "relative_intensity": null, "raman_active": true, "kinetic_energy": "Pb 86%"}, {"frequency_cm-1": 69, "symmetry": "E (⊥ c)", "relative_intensity": 5, "raman_active": true, "kinetic_energy": "Pb 89%"}, {"frequency_cm-1": 77, "symmetry": "E (⊥ c)", "relative_intensity": 37, "raman_active": true, "kinetic_energy": "O 48%, Pb 33%"}, {"frequency_cm-1": 79, "symmetry": "B2", "relative_intensity": null, "raman_active": true, "kinetic_energy": "Pb 100%"}, {"frequency_cm-1": 106, "symmetry": "E (⊥ c)", "relative_intensity": 0, "raman_active": true, "kinetic_energy": "O 89%"}, {"frequency_cm-1": 118, "symmetry": "A2", "relative_intensity": null, "raman_active": false, "kinetic_energy": "O 100%"}, {"frequency_cm-1": 155, "symmetry": "E (⊥ c)", "relative_intensity": 15, "raman_active": true, "kinetic_energy": "Ti 78%"}, {"frequency_cm-1": 159, "symmetry": "A1 (∥ c)", "relative_intensity": 7, "raman_active": true, "kinetic_energy": "Pb 34%, O 30%, Zr 23%"}, {"frequency_cm-1": 168, "symmetry": "B1", "relative_intensity": null, "raman_active": true, "kinetic_energy": "Ti 45%, O 43%"}, {"frequency_cm-1": 185, "symmetry": "A1 (∥ c)", "relative_intensity": 5, "raman_active": true, "kinetic_energy": "Zr 35%, O 30%, Ti 20%"}, {"frequency_cm-1": 195, "symmetry": "E (⊥ c)", "relative_intensity": 1, "raman_active": true, "kinetic_energy": "O 92%"}, {"frequency_cm-1": 207, "symmetry": "E (⊥ c)", "relative_intensity": 100, "raman_active": true, "kinetic_energy": "O 45%, Zr 37%, Ti 16%"}, {"frequency_cm-1": 227, "symmetry": "A1 (∥ c)", "relative_intensity": 0, "raman_active": true, "kinetic_energy": "Ti 52%, O 41%"}, {"frequency_cm-1": 259, "symmetry": "E (⊥ c)", "relative_intensity": 0, "raman_active": true, "kinetic_energy": "O 89%"}, {"frequency_cm-1": 274, "symmetry": "E (⊥ c)", "relative_intensity": 5, "raman_active": true, "kinetic_energy": "O 92%"}, {"frequency_cm-1": 286, "symmetry": "E (⊥ c)", "relative_intensity": 0, "raman_active": true, "kinetic_energy": "O 78%, Ti 21%"}, {"frequency_cm-1": 287, "symmetry": "B1", "relative_intensity": null, "raman_active": true, "kinetic_energy": "O 100%"}, {"frequency_cm-1": 299, "symmetry": "E (⊥ c)", "relative_intensity": 0, "raman_active": true, "kinetic_energy": "O 93%"}, {"frequency_cm-1": 316, "symmetry": "B2", "relative_intensity": null, "raman_active": true, "kinetic_energy": "O 100%"}, {"frequency_cm-1": 320, "symmetry": "A1 (∥ c)", "relative_intensity": 0, "raman_active": true, "kinetic_energy": "O 77%, Ti 20%"}, {"frequency_cm-1": 322, "symmetry": "B1", "relative_intensity": null, "raman_active": true, "kinetic_energy": "O 89%"}, {"frequency_cm-1": 346, "symmetry": "A2", "relative_intensity": null, "raman_active": false, "kinetic_energy": "O 100%"}, {"frequency_cm-1": 372, "symmetry": "A1 (∥ c)", "relative_intensity": 31, "raman_active": true, "kinetic_energy": "O 66%, Ti 31%"}, {"frequency_cm-1": 387, "symmetry": "E (⊥ c)", "relative_intensity": 1, "raman_active": true, "kinetic_energy": "Ti 59%, O 26%"}, {"frequency_cm-1": 415, "symmetry": "E (⊥ c)", "relative_intensity": 4, "raman_active": true, "kinetic_energy": "Ti 58%, O 35%"}, {"frequency_cm-1": 418, "symmetry": "E (⊥ c)", "relative_intensity": 1, "raman_active": true, "kinetic_energy": "O 91%"}, {"frequency_cm-1": 450, "symmetry": "B1", "relative_intensity": null, "raman_active": true, "kinetic_energy": "O 99%", "motion": "stretches Ti–O"}, {"frequency_cm-1": 452, "symmetry": "E (⊥ c)", "relative_intensity": 2, "raman_active": true, "kinetic_energy": "O 95%", "motion": "stretches Ti–O"}, {"frequency_cm-1": 467, "symmetry": "B2", "relative_intensity": null, "raman_active": true, "kinetic_energy": "O 100%"}, {"frequency_cm-1": 534, "symmetry": "E (⊥ c)", "relative_intensity": 51, "raman_active": true, "kinetic_energy": "O 93%", "motion": "stretches Ti–O"}, {"frequency_cm-1": 560, "symmetry": "A1 (∥ c)", "relative_intensity": 3, "raman_active": true, "kinetic_energy": "O 87%"}, {"frequency_cm-1": 612, "symmetry": "A1 (∥ c)", "relative_intensity": 8, "raman_active": true, "kinetic_energy": "O 86%", "motion": "stretches Ti–O"}, {"frequency_cm-1": 647, "symmetry": "B1", "relative_intensity": null, "raman_active": true, "kinetic_energy": "O 84%, Ti 16%", "motion": "stretches Ti–O"}, {"frequency_cm-1": 713, "symmetry": "A1 (∥ c)", "relative_intensity": 31, "raman_active": true, "kinetic_energy": "O 79%, Ti 21%", "motion": "stretches Ti–O"}, {"frequency_cm-1": 760, "symmetry": "A1 (∥ c)", "relative_intensity": 0, "raman_active": true, "kinetic_energy": "O 95%", "motion": "stretches Ti–O"}, {"frequency_cm-1": 798, "symmetry": "A1 (∥ c)", "relative_intensity": 3, "raman_active": true, "kinetic_energy": "O 92%", "motion": "stretches Ti–O"}, {"frequency_cm-1": 830, "symmetry": "B1", "relative_intensity": null, "raman_active": true, "kinetic_energy": "O 82%, Ti 17%", "motion": "stretches Ti–O"}]}, "ground_state": {"method": "r²SCAN", "program": "dft", "energy_above_hull_meV_per_atom": 17, "magnetic_order": "none"}, "notes_on_the_results": {"notes": ["The Born charges, as means over directions and each element's atoms, are 3.52 for Pb, 5.90 for Zr, 5.34 for Ti and −3.00 for O. A line's dipole needn't follow from the mean Born charges, since their principal values run from −4.65 to −1.82 for O."]}, "run_times": {"this_property": ["r²SCAN DFPT Γ-point phonons, permittivity and Born charges with their ground state (20 atoms, 75 k-points, further k-points of its own for the field's response): 69 s on 16 vCPUs (AMD EPYC).", "r²SCAN DFPT Γ-point phonons with their ground state (20 atoms, 6×6×6 k-mesh): 2.3 min on 16 vCPUs (AMD EPYC).", "Together these used 56 vCPU-minutes."]}}